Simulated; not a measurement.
{"formula": "TiW2Ir9", "space_group": "P4/mmm", "property": "optical response and colour of a metal", "method": {"name": "r²SCAN", "program": "dft", "known_error": "In our tests on 21 metals, its reflectance near 633 nm missed the measured one by 4 percentage points in the median, but by 19 to 28 in copper, TiN and AuAl₂, and in an earlier test by 38 in VN."}, "notes": ["The spectrum is that of independent particles, without local fields or spin–orbit coupling. The free electrons' damping isn't calculated, but taken as 0.1 eV. The transitions between bands are smeared by 0.1 eV, and their lifetimes, which would smooth peaks and dips, are left out.", "A reflectance is a flat surface's at normal incidence, and the colour is that of its mirror reflection in daylight. They and ε are means over polarisations. The film is free-standing and has that mean ε, and the sunlight is AM1.5G. The sphere is far smaller than the wavelength, and a value for a range is a mean over photon energy.", "The lowest plasmon is taken as the first energy at which ε₁ rises through zero with an ε₂ under 2, or under 5 if that zero is sharp."], "values": {"unscreened_plasma_energy_of_free_electrons_eV": 5.14, "least_unscreened_plasma_energy_over_polarisations_eV": 4.69, "polarisation_of_plasmon_and_onset": "across c", "lowest_plasmon_eV": null, "interband_onset_eV": null, "reflectance_percent": {"450 nm": 64, "550 nm": 65, "633 nm": 64, "650 nm": 63}, "permittivity_at_633_nm": {"ε1": 18, "ε2": 49}, "interband_ε2": {"0.5 eV": 26, "0.75 eV": 36, "1 eV": 35, "1.25 eV": 44, "1.5 eV": 37, "2 eV": 50, "3 eV": 37, "5 eV": 13}, "colour_CIELAB": {"L*": 84, "a*": -1, "b*": 0, "C*": 1}, "sunlight_absorbed_by_an_opaque_piece_percent": 37, "daylight_through_a_10_nm_film_percent": 8, "width_of_hyperbolic_range_eV": 0.0, "absorption_of_a_small_sphere_in_water_um2_per_um3": {"400 to 700 nm": 6.0, "700 to 1350 nm": 2.7}, "mean_interband_ε2_from_800_to_2500_nm": 36}, "structure": {"cell": {"a": 3.864, "c": 11.597}, "sites": [["Ti", "1a", 0, 0, 0], ["W", "2g", 0, 0, 0.3293], ["Ir", "1c", 0.5, 0.5, 0], ["Ir", "2e", 0, 0.5, 0.5], ["Ir", "2h", 0.5, 0.5, 0.3345], ["Ir", "4i", 0, 0.5, 0.1692]], "relaxed_in": "r²SCAN", "starting_structure": "a calculated one from the Alexandria database"}, "ground_state": {"method": "r²SCAN", "program": "dft", "energy_above_hull_meV_per_atom": 19, "magnetic_order": "none"}, "notes_on_the_results": {"notes": ["The free electrons' plasma energy is 5.14 eV (5.3 across c and 4.7 along c). The plasmon is given for light polarised across c, where the crystal conducts best. That polarisation's ε₁ first rises through zero at 0.73 eV, but with an ε₂ of 41 that is too damped to count as a plasmon. That polarisation has no plasmon up to 24 eV.", "Up to 8 eV, the mean ε₂ of the transitions between bands has a local peak of 50 at 2.1 eV. For light polarised across c, the ε₂ of the transitions between bands is already over 1 at 0.3 eV, the lowest energy that is looked at, so no onset is given.", "The absorption of a small sphere of it in water has no strong, clear peak between 0.5 and 5 eV, but rises to 34 μm² per μm³ by 5 eV. The sphere's plasmon needs ε₁ near −3.5 and a small ε₂.", "From 2.47 eV to 2.71 eV, ε₁ is negative for one polarisation and positive for another. But to count as hyperbolic it has to be larger in size than ε₂ in both, and no such range is 0.05 eV wide. Within that stretch it comes nearest at 2.60 eV, where ε is −1.1 + 39i across c and 2.5 + 40i along c."]}, "run_times": {"this_property": ["r²SCAN single point with independent-particle optics (12 atoms, 384 k-points, 192-point k-mesh for the optics, 214 bands, k·p interpolation between the k-points): 3.8 min on 4 vCPUs (Intel Xeon)."]}}